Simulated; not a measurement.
{"formula": "Ni5Ti(PO4)6", "space_group": "R3", "property": "Bader charges", "method": {"name": "r²SCAN+U (U = 2.4 eV on Ni and 1.4 eV on Ti), with Bader's analysis of the density", "program": "our DFT code", "known_error": "In our tests on over 100 crystals, our DFT code's and VASP's mean charges of an element differed by 0.01 e in the median, and by about 0.3 e at most, in perchlorates, where our DFT code's match a calculation with all the electrons."}, "notes": ["Sites are numbered by element in the order of the structure's list, and are given only where an element's atoms differ by 0.05 e or more.", "A Bader charge is not an oxidation state: in a salt it's usually smaller, and in an alloy it also counts how the atoms share the space.", "Our own script averages the atoms' charges, and gives any maximum of the density on a bond between two like atoms of a non-metal or metalloid to those atoms.", "Electrons between the atoms, as in an electride, count as an atom's unless the density has a maximum there.", "The remaining notes are on the crystal's structure and ground state.", "r²SCAN+U can choose the wrong magnetic order, or give one to a crystal that really has none."], "caution": "The crystal's structure or ground state is in some doubt; see the notes after the results.", "structure": {"cell": {"a": 8.495, "c": 20.28}, "sites": [["Ni", "3a", 0, 0, 0], ["Ni", "3a", 0, 0, 0.1398], ["Ni", "3a", 0, 0, 0.2798], ["Ni", "3a", 0, 0, 0.5017], ["Ni", "3a", 0, 0, 0.6417], ["Ti", "3a", 0, 0, 0.7856], ["P", "9b", 0.0009, 0.3006, 0.8917], ["P", "9b", 0.0384, 0.6704, 0.0591], ["O", "9b", -0.0118, 0.7965, 0.454], ["O", "9b", -0.009, 0.8218, 0.067], ["O", "9b", 0.0389, 0.2228, 0.9546], ["O", "9b", 0.0413, 0.1929, 0.5704], ["O", "9b", 0.1434, 0.6879, 0.9955], ["O", "9b", 0.1498, 0.4732, 0.499], ["O", "9b", 0.1539, 0.4931, 0.8784], ["O", "9b", 0.179, 0.7014, 0.3838]], "relaxed_in": "r²SCAN+U (U = 2.4 eV on Ni and 1.4 eV on Ti)", "starting_structure": "a calculated one from the Materials Project"}, "values": {"mean_charges_e": {"Ni": 1.51, "Ti": 2.48, "P": 3.89, "O": -1.39}, "charges_of_unlike_sites_e": {"Ni1": 1.53, "Ni2": 1.48, "Ni3": 1.54, "Ni4": 1.55, "Ni5": 1.47, "O1": -1.41, "O2": -1.41, "O3": -1.26, "O4": -1.42, "O5": -1.28, "O6": -1.43, "O7": -1.47, "O8": -1.46}, "mean_basin_volumes_Å3": {"Ni": 8.8, "Ti": 6.8, "P": 2.8, "O": 14.7}}, "ground_state": {"method": "r²SCAN+U", "program": "our DFT code", "energy_above_hull_meV_per_atom": 126, "magnetic_order": "ferrimagnetic"}, "notes_on_the_results": {"notes": ["The remaining notes are on the crystal's structure and ground state.", "The Ni ions lie on a symmetry axis and, by a rough count from the net moment, may have their d level partly filled, and no run started from a Jahn–Teller distortion that alternates from ion to ion. So r²SCAN+U could have missed a gap that needs such a distortion, or an order of the orbitals or charges.", "The ground state's Fermi level lies about 0.6 eV below a gap of about 2.6 eV, with 4 holes between them for every 36 atoms.", "The crystal comes out as a metal with its U, which suits insulators: a U favours moments, and an order of charges or orbitals that would open a gap can be missed."]}, "run_times": {"this_property": ["Our DFT code, r²SCAN+U single point with Bader charges (36 atoms, 6×6×6 k-mesh, spin-polarised): 3.8 min on 16 vCPUs (AMD EPYC)."]}}